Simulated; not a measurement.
{"material": "amorphous SiO₂/largely crystalline HfO₂ with an oxide layer of 50% Gd and 50% La", "family": "dipole layers between amorphous silica and largely crystalline hafnia", "design": {"dopant": "La", "codopant": "Gd", "share": 50}, "added_cations_1e14_per_cm2": {"Gd": 3.63, "La": 3.63}, "method": "Learned potentials made this structure. NEP89 quenched the two films, and PET-MAD relaxed them, and then, with every mass set to 25 u, melted the middle of the stack at 5000 K, held it at 3200 K for 4.5 ps, cooled it to 1400 K in 9 ps and then to 100 K, and relaxed it. r²SCAN in VASP at 420 eV (PAW, Γ point, dipole correction) then relaxed it for up to 12 steps, towards 0.12 eV/Å. Atoms tagged 0 stayed where the potentials put them, and those tagged 2 moved as one body. A threshold shift is the vacuum step of a blank, which is the same stack with a layer of HfO₂, less this stack's. The learned potential is poor for open 4f shells, so it melted Y in place of Gd, and only the DFT relaxation tells the two apart. There Gd is trivalent, with its 4f electrons held in the core, so their levels are left out of the gap. Our DFT code has no PAW file of Eu, Gd or Yb with 4f in the core, so VASP calculated these cells. The undoped ones are our DFT code's.", "check_against_measurements": "This method missed its check: for six elements, differences between mean shifts were 0.32 V off, where 0.25 was allowed and predicting no change gives 0.44. That supports a large change's direction, and not its size. The other quantities are unchecked. Measured with Gd alone, in other stacks: about −0.35 V from a cap of unknown dose, though +0.11 V without the gate's silicon overlayer (Caraveo-Frescas et al., Applied Physics Letters, 2012).", "limits": "There is no silicon channel, gate metal or fixed charge, and the layer was put at the interface by hand. The potentials have no explicit long-range electrostatics. PET-MAD's energies favour large dipoles more than r²SCAN's do, so it probably exaggerates differences between layers. The slab's free faces can set its gap. The melt's height is fixed by an assumed volume for each oxide, which the added thickness mostly repeats.", "note": "This is one small glass. Its step scatters from glass to glass by 0.6 to 1.2 V, depending on the layer, so only the mean of many is a prediction. A state's shares are of its weight inside VASP's PAW spheres, and another division would give other shares.", "zero_of_the_shifts": "The blank only adds HfO₂ to HfO₂, which should shift nothing, yet its vacuum step lies 0.26 ± 0.05 V from that of the stack with no layer, for an unknown cause. So the zero of these shifts is unsure by about that much, and those from the blank were mostly more negative than the measured ones.", "threshold_shift_of_all_cells_V": {"mean": -0.617, "standard_error": 0.077, "cells": 128, "mean_from_the_stack_with_no_layer": -0.352}, "r2SCAN": {"vacuum_step_hafnia_less_silica_eV": -2.057, "slab_gap_eV": 4.024, "highest_filled_state_shares": {"Si": 0.01, "O": 0.94, "Hf": 0.0, "La": 0.01, "Gd": 0.03}, "lowest_empty_state_shares": {"Si": 0.0, "O": 0.16, "Hf": 0.7, "La": 0.13, "Gd": 0.0}, "threshold_shift_V": 0.14, "largest_force_left_eV_per_angstrom": 0.135, "dopants": {"Gd": {"effective_coordination_number": 5.04, "oxygen_bond_angstrom": 2.284, "share_of_its_oxygens_on_Si": 0.36, "share_of_its_oxygens_on_Hf": 0.64}, "La": {"effective_coordination_number": 4.91, "oxygen_bond_angstrom": 2.414, "share_of_its_oxygens_on_Si": 0.38, "share_of_its_oxygens_on_Hf": 0.75}}, "Si_O_Si_bridges": 41, "oxygens_on_one_Si": 14, "O_O_bonds": 0}, "structure_from_the_learned_potentials": {"cell_angstrom": [10.5, 10.5, 29.0], "elements": "Si Si O O Si O Si O O O O O Si O O O Si O O O O Si O O Si O O O O O Si O O O O O O Si O O Si O O O Si O O O O O O Si O Si O O O Si O Si Si O Si Si Si Si Si O Si O Si O O O O Hf O Hf O O Hf O O Hf Hf Hf O Hf Hf O Hf O O O O O O O O Hf Hf O O O Hf Hf O Hf O O O O O Hf O O Hf Hf O O O Hf O O O O O Hf O O O Hf Hf O O O O Hf Hf Hf O O O O La O O La O O La O Gd O Gd O O O Gd La O O Gd O", "tags": "11101100101010010100111100111001100011101110011100100000011110100000011022212222111112112111122221212221221222112112221111211121112221221121212111111111111111111111", "positions_angstrom": [[8.964, 9.0, 10.709], [1.687, 6.888, 12.535], [0.763, 0.921, 12.593], [8.092, 8.083, 7.546], [0.261, 2.914, 8.863], [8.756, 8.383, 12.163], [3.524, 4.917, 7.572], [3.116, 3.634, 6.627], [10.398, 1.94, 10.071], [4.098, 6.416, 5.08], [0.802, 6.228, 11.339], [0.769, 2.7, 5.651], [5.838, 6.851, 17.998], [2.774, 8.664, 6.05], [2.64, 6.227, 7.213], [7.549, 1.856, 9.589], [5.498, 5.743, 5.712], [9.35, 7.761, 9.755], [1.29, 6.825, 5.124], [4.812, 10.078, 5.644], [4.344, 9.562, 10.414], [5.832, 5.961, 11.461], [6.995, 6.978, 19.156], [3.084, 1.355, 10.377], [6.309, 0.128, 5.838], [5.06, 5.32, 7.219], [8.905, 6.476, 13.988], [4.722, 6.998, 10.932], [3.529, 4.438, 9.108], [6.863, 2.955, 7.281], [2.055, 2.389, 6.607], [5.097, 1.591, 9.048], [7.272, 6.604, 11.042], [10.346, 6.828, 7.465], [1.585, 2.335, 8.165], [8.13, 5.674, 8.559], [6.365, 6.433, 16.534], [7.448, 0.948, 10.964], [6.128, 1.249, 11.834], [6.619, 6.899, 5.656], [0.167, 4.734, 11.077], [0.598, 4.345, 9.542], [9.015, 4.693, 10.923], [3.594, 10.123, 8.079], [2.75, 7.057, 5.819], [6.24, 4.603, 10.412], [5.433, 5.335, 12.867], [7.621, 9.89, 10.424], [6.418, 1.572, 5.079], [9.166, 7.465, 5.224], [0.654, 3.797, 12.257], [3.431, 10.082, 6.473], [10.021, 4.987, 5.714], [7.791, 7.989, 5.939], [2.642, 0.963, 6.109], [6.151, 4.342, 5.105], [6.517, 0.387, 7.423], [4.244, 8.432, 11.58], [8.384, 9.817, 18.115], [10.276, 0.96, 11.343], [3.941, 0.335, 9.502], [9.66, 3.036, 7.634], [7.766, 5.321, 10.141], [9.029, 7.041, 8.385], [10.364, 6.546, 5.854], [6.956, 3.012, 5.648], [6.589, 1.735, 8.309], [8.534, 3.008, 5.252], [9.867, 3.431, 6.059], [9.497, 5.494, 18.209], [9.478, 7.85, 13.474], [7.341, 9.453, 5.386], [6.006, 7.482, 23.915], [8.398, 9.231, 21.908], [3.198, 0.482, 23.862], [5.924, 3.431, 18.437], [5.677, 2.232, 22.104], [9.815, 0.478, 22.393], [6.005, 0.483, 23.915], [3.149, 9.233, 21.906], [0.119, 7.364, 18.386], [3.476, 3.674, 15.432], [9.661, 7.361, 20.166], [0.63, 4.061, 18.258], [8.68, 2.149, 16.172], [7.15, 9.231, 23.492], [9.517, 7.774, 16.756], [3.074, 2.183, 19.708], [4.564, 7.482, 22.388], [1.276, 8.907, 18.722], [3.144, 9.455, 19.586], [7.567, 0.834, 15.248], [4.533, 0.35, 20.23], [5.677, 5.731, 22.103], [3.148, 2.233, 21.906], [0.756, 0.479, 23.918], [3.148, 5.735, 21.906], [0.772, 4.609, 16.413], [8.446, 3.983, 23.867], [8.403, 5.716, 19.874], [1.902, 5.729, 23.493], [6.005, 3.983, 23.917], [0.426, 9.231, 22.105], [4.826, 5.576, 18.347], [7.151, 5.731, 23.494], [1.901, 2.23, 23.493], [2.705, 8.071, 12.045], [7.15, 2.231, 23.494], [0.756, 3.98, 23.921], [3.197, 3.982, 23.861], [7.201, 4.119, 19.811], [3.881, 7.518, 20.227], [8.398, 2.233, 21.909], [3.29, 5.593, 19.781], [4.299, 2.393, 18.036], [3.198, 7.482, 23.864], [9.814, 7.48, 22.394], [4.565, 3.983, 22.389], [1.932, 0.548, 20.001], [4.478, 3.864, 20.244], [6.842, 1.675, 19.059], [3.205, 1.932, 16.309], [0.426, 5.73, 22.106], [3.337, 10.286, 17.654], [2.312, 5.772, 13.533], [5.205, 8.374, 18.093], [0.425, 2.23, 22.108], [4.51, 9.256, 16.341], [2.014, 3.909, 19.804], [9.963, 0.431, 16.298], [0.758, 7.48, 23.918], [1.902, 9.229, 23.492], [9.814, 3.98, 22.394], [9.439, 0.642, 20.234], [8.447, 7.482, 23.868], [8.447, 0.48, 23.866], [3.46, 7.882, 15.556], [8.519, 2.402, 19.846], [4.565, 0.483, 22.39], [8.358, 9.485, 16.151], [5.676, 9.233, 22.102], [9.393, 3.41, 14.942], [8.398, 5.734, 21.908], [1.648, 6.062, 18.639], [4.292, 5.823, 14.858], [7.178, 3.473, 16.866], [9.744, 4.036, 20.289], [8.575, 5.535, 15.949], [6.411, 9.12, 15.589], [1.625, 1.73, 15.153], [1.052, 10.194, 14.365], [0.622, 7.827, 13.377], [0.285, 0.433, 18.45], [10.259, 9.961, 10.679], [4.29, 3.122, 10.493], [9.36, 9.173, 14.418], [8.744, 1.232, 11.902], [1.751, 2.219, 17.931], [1.139, 3.765, 14.375], [7.012, 9.717, 19.762], [9.608, 2.514, 18.098], [5.079, 8.899, 12.867], [5.992, 0.121, 13.793], [4.284, 0.519, 15.204]]}, "structure_after_r2SCAN": {"cell_angstrom": [10.5, 10.5, 29.0], "elements": "Si Si O O Si O Si O O O O O Si O O O Si O O O O Si O O Si O O O O O Si O O O O O O Si O O Si O O O Si O O O O O O Si O Si O O O Si O Si Si O Si Si Si Si Si O Si O Si O O O O Hf O Hf O O Hf O O Hf Hf Hf O Hf Hf O Hf O O O O O O O O Hf Hf O O O Hf Hf O Hf O O O O O Hf O O Hf Hf O O O Hf O O O O O Hf O O O Hf Hf O O O O Hf Hf Hf O O O O La O O La O O La O Gd O Gd O O O Gd La O O Gd O", "tags": "11101100101010010100111100111001100011101110011100100000011110100000011022212222111112112111122221212221221222112112221111211121112221221121212111111111111111111111", "positions_angstrom": [[8.895, 9.031, 10.691], [1.653, 6.998, 12.437], [0.741, 0.964, 12.591], [8.092, 8.083, 7.546], [0.261, 2.918, 8.851], [8.618, 8.452, 12.159], [3.524, 4.917, 7.572], [3.116, 3.634, 6.627], [10.404, 1.951, 10.068], [4.098, 6.416, 5.08], [0.774, 6.271, 11.283], [0.769, 2.7, 5.651], [5.878, 7.018, 17.896], [2.774, 8.664, 6.05], [2.64, 6.227, 7.213], [7.581, 1.894, 9.557], [5.498, 5.743, 5.712], [9.29, 7.774, 9.769], [1.29, 6.825, 5.124], [4.812, 10.078, 5.644], [4.41, 9.638, 10.408], [5.757, 5.915, 11.284], [7.065, 7.144, 19.025], [3.061, 1.366, 10.357], [6.309, 0.128, 5.838], [5.06, 5.32, 7.219], [9.026, 6.561, 13.968], [4.783, 7.069, 10.735], [3.509, 4.456, 9.116], [6.863, 2.955, 7.281], [2.055, 2.389, 6.607], [5.104, 1.606, 9.057], [7.265, 6.51, 11.103], [10.346, 6.828, 7.465], [1.585, 2.335, 8.165], [8.13, 5.674, 8.559], [6.383, 6.558, 16.434], [7.436, 1.012, 10.93], [6.107, 1.35, 11.778], [6.619, 6.899, 5.656], [0.179, 4.757, 11.028], [0.59, 4.368, 9.496], [9.029, 4.658, 10.914], [3.594, 10.123, 8.079], [2.75, 7.057, 5.819], [6.24, 4.577, 10.264], [5.136, 5.212, 12.585], [7.572, 9.949, 10.396], [6.418, 1.572, 5.079], [9.166, 7.465, 5.224], [0.735, 3.835, 12.193], [3.431, 10.082, 6.473], [10.021, 4.987, 5.714], [7.791, 7.989, 5.939], [2.642, 0.963, 6.109], [6.151, 4.342, 5.105], [6.517, 0.387, 7.423], [4.299, 8.443, 11.486], [8.368, 10.042, 18.056], [10.256, 0.98, 11.336], [3.95, 0.373, 9.475], [9.66, 3.036, 7.634], [7.778, 5.279, 10.126], [9.029, 7.041, 8.385], [10.364, 6.546, 5.854], [6.956, 3.012, 5.648], [6.589, 1.735, 8.309], [8.534, 3.008, 5.252], [9.867, 3.431, 6.059], [9.564, 5.707, 18.182], [9.473, 7.97, 13.412], [7.341, 9.453, 5.386], [6.038, 7.716, 23.837], [8.43, 9.464, 21.83], [3.23, 0.715, 23.785], [5.957, 3.634, 18.398], [5.709, 2.465, 22.026], [9.847, 0.711, 22.316], [6.037, 0.716, 23.838], [3.181, 9.466, 21.828], [0.179, 7.549, 18.346], [3.501, 3.832, 15.364], [9.71, 7.572, 20.112], [0.676, 4.258, 18.226], [8.664, 2.289, 16.136], [7.182, 9.464, 23.415], [9.575, 7.982, 16.75], [3.116, 2.404, 19.64], [4.596, 7.715, 22.311], [1.337, 9.084, 18.697], [3.163, 9.662, 19.541], [7.568, 0.966, 15.221], [4.572, 0.561, 20.166], [5.709, 5.964, 22.025], [3.18, 2.466, 21.828], [0.788, 0.712, 23.841], [3.18, 5.968, 21.829], [0.725, 4.801, 16.382], [8.478, 4.216, 23.79], [8.447, 5.936, 19.813], [1.933, 5.962, 23.416], [6.037, 4.216, 23.839], [0.458, 9.464, 22.028], [4.859, 5.767, 18.299], [7.183, 5.964, 23.416], [1.933, 2.463, 23.416], [2.757, 8.066, 11.915], [7.182, 2.464, 23.416], [0.788, 4.213, 23.844], [3.228, 4.215, 23.784], [7.261, 4.341, 19.725], [3.919, 7.737, 20.172], [8.43, 2.466, 21.831], [3.33, 5.812, 19.711], [4.345, 2.594, 17.98], [3.23, 7.715, 23.787], [9.846, 7.713, 22.316], [4.597, 4.216, 22.312], [1.99, 0.765, 19.955], [4.521, 4.082, 20.184], [6.869, 1.894, 19.041], [3.274, 2.099, 16.259], [0.458, 5.963, 22.029], [3.368, 10.477, 17.607], [2.222, 5.94, 13.533], [5.236, 8.535, 18.021], [0.457, 2.463, 22.031], [4.534, 9.426, 16.303], [2.069, 4.126, 19.76], [9.959, 0.586, 16.235], [0.79, 7.713, 23.84], [1.934, 9.462, 23.415], [9.846, 4.212, 22.317], [9.474, 0.883, 20.179], [8.479, 7.715, 23.79], [8.479, 0.714, 23.788], [3.489, 8.054, 15.522], [8.561, 2.63, 19.779], [4.597, 0.716, 22.313], [8.376, 9.651, 16.114], [5.708, 9.466, 22.025], [9.382, 3.531, 14.913], [8.43, 5.967, 21.831], [1.703, 6.247, 18.568], [4.273, 5.989, 14.685], [7.202, 3.622, 16.835], [9.785, 4.252, 20.23], [8.648, 5.661, 15.936], [6.435, 9.257, 15.587], [1.678, 1.838, 15.165], [1.064, 10.292, 14.384], [0.604, 8.033, 13.182], [0.332, 0.634, 18.383], [10.209, 9.973, 10.693], [4.239, 3.164, 10.578], [9.351, 9.263, 14.391], [8.722, 1.274, 11.889], [1.807, 2.441, 17.89], [1.13, 3.876, 14.348], [6.996, 9.956, 19.69], [9.63, 2.728, 18.031], [5.118, 8.84, 12.818], [6.03, 0.162, 13.708], [4.337, 0.671, 15.159]]}, "run_times": ["melt and quench of 2 cells with the learned potential PET-MAD, 64 runs (164 atoms): 2,233 to 5,214 s each on 4 vCPUs (AMD EPYC, Intel Xeon).", "r²SCAN relaxation in VASP, 128 runs (164 atoms): 1,324 to 6,794 s each on 16 vCPUs (AMD EPYC, Intel Xeon).", "HSE06 single point in VASP, 4 runs (164 atoms): 1,535 to 2,508 s each on 16 vCPUs (AMD EPYC)."]}